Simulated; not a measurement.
{"formula": "TaNb2Mo2", "space_group": "Cmcm", "property": "Bader charges", "method": {"name": "r²SCAN, with Bader's analysis of the density", "program": "our DFT code", "known_error": "In our tests on over 100 crystals, our DFT code's and VASP's mean charges of an element differed by 0.01 e in the median, and by about 0.3 e at most, in perchlorates, where our DFT code's match a calculation with all the electrons."}, "notes": ["Sites are numbered by element in the order of the structure's list, and are given only where an element's atoms differ by 0.05 e or more.", "A Bader charge is not an oxidation state: in a salt it's usually smaller, and in an alloy it also counts how the atoms share the space.", "Our own script averages the atoms' charges, and gives any maximum of the density on a bond between two like atoms of a non-metal or metalloid to those atoms.", "Electrons between the atoms, as in an electride, count as an atom's unless the density has a maximum there.", "The values leave out spin–orbit coupling."], "structure": {"cell": {"a": 3.231, "b": 22.775, "c": 4.597}, "sites": [["Ta", "4c", 0, 0.1471, 0.25], ["Nb", "4c", 0, 0.7534, 0.25], ["Nb", "4c", 0, 0.9503, 0.25], ["Mo", "4c", 0, 0.3508, 0.25], ["Mo", "4c", 0, 0.5492, 0.25]], "relaxed_in": "r²SCAN", "starting_structure": "a calculated one from the Alexandria database"}, "values": {"mean_charges_e": {"Ta": 0.38, "Nb": 0.42, "Mo": -0.61}, "charges_of_unlike_sites_e": {"Nb1": 0.25, "Nb2": 0.6, "Mo1": -0.64, "Mo2": -0.58}, "mean_basin_volumes_Å3": {"Ta": 16.6, "Nb": 15.7, "Mo": 18.3}}, "ground_state": {"method": "r²SCAN", "program": "our DFT code", "energy_above_hull_meV_per_atom": 9, "magnetic_order": "none"}, "run_times": {"this_property": ["Our DFT code, r²SCAN single point with Bader charges (10 atoms, 540 k-points): 53 s on 4 vCPUs (AMD EPYC)."]}}